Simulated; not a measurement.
{"formula": "U2SiO8·2H2O", "space_group": "Fddd", "property": "Seebeck coefficient against doping and temperature", "of": {"carriers": "holes"}, "method": {"name": "Boltzmann equation at a constant relaxation time, on r²SCAN's bands with spin–orbit coupling", "program": "The DFT code and BoltzTraP2 26.3.1", "known_error": "In our only tests with gaps over 1 eV in r²SCAN, on three oxides and TiCoSb, whose gaps reach 2.2 eV, it fell short of all 14 measured coefficients, typically by a third. Our checks add no k-points between the lines that a note describes, so a value can occasionally be off by several times what they show, above all where many bands cross near an edge, as in a supercell."}, "notes": ["Each mass is that of one parabolic band with as many holes and the same conductivity or Seebeck coefficient.", "The values without an axis are for grains of all orientations side by side.", "While one sign of carrier conducts, the coefficient depends on how the relaxation time changes with energy, and not on its length. The second set of values has scattering in proportion to the density of states, which in doped crystals missed measurements by more, nearly always falling short, and sometimes had the wrong sign.", "The highest power factor is sought among the dopings of 10¹⁷ to 10²¹ per cm³ that give the coefficient the carriers' own sign, and leave the Fermi level within 0.5 eV of the gap.", "Doping only moves the Fermi level in the static crystal's bands, which is crude at 10²¹ per cm³. Phonon drag and polarons are left out, and whether the crystal can be so doped or so heated isn't calculated.", "The remaining notes are on the crystal's structure and ground state.", "Where empty 5f levels set the gap, that in r²SCAN can be far narrower than a hybrid functional's, and we haven't tested it against measurement.", "With spin–orbit coupling a gap in r²SCAN is usually too narrow, so it needn't be nearer the real one than the gap without."], "caution": "Some of these results are doubtful; see the notes after them.", "structure": {"origin_choice": 2, "cell": {"a": 8.092, "b": 11.398, "c": 18.774}, "sites": [["U", "16g", 0.125, 0.125, 0.2938], ["H", "32h", 0.0365, 0.0935, 0.4505], ["Si", "8a", 0.125, 0.125, 0.125], ["O", "16g", 0.125, 0.125, 0.4212], ["O", "32h", 0.023, 0.0443, 0.0682], ["O", "32h", 0.0629, 0.2915, 0.5447]], "relaxed_in": "r²SCAN", "starting_structure": "a measured one from the Crystallography Open Database"}, "values": {"net_doping_per_cm3": [1e+18, 1e+19, 1e+20, 1e+21], "seebeck_coefficient_microvolt_per_K": {"300 K": [576, 379, 193, 61], "600 K": [672, 474, 279, 102], "900 K": [720, 522, 325, 134]}, "seebeck_coefficient_with_scattering_by_density_of_states_microvolt_per_K": {"300 K": [511, 314, 129, 0], "600 K": [604, 406, 212, 40], "900 K": [661, 463, 266, 78]}, "seebeck_coefficient_by_axis_microvolt_per_K": {"a": {"300 K": [573, 376, 190, 56], "600 K": [666, 468, 272, 92], "900 K": [711, 513, 315, 123]}, "b": {"300 K": [573, 376, 192, 74], "600 K": [678, 480, 286, 111], "900 K": [728, 529, 332, 142]}, "c": {"300 K": [583, 386, 199, 48], "600 K": [671, 473, 278, 97], "900 K": [718, 520, 323, 132]}}, "conductivity_over_relaxation_time_1e18_per_ohm_m_s": {"300 K": [0.013, 0.13, 1.2, 7.5], "600 K": [0.0084, 0.084, 0.8, 5.7], "900 K": [0.0056, 0.056, 0.54, 4.2]}, "conductivity_over_relaxation_time_by_axis_1e18_per_ohm_m_s": {"a": {"300 K": [0.012, 0.12, 1.1, 6.7], "600 K": [0.0076, 0.075, 0.72, 4.9], "900 K": [0.0049, 0.049, 0.47, 3.5]}, "b": {"300 K": [0.016, 0.15, 1.4, 9.3], "600 K": [0.01, 0.1, 0.99, 7.3], "900 K": [0.0071, 0.071, 0.69, 5.5]}, "c": {"300 K": [0.011, 0.11, 1.0, 6.6], "600 K": [0.0073, 0.072, 0.69, 4.8], "900 K": [0.0048, 0.048, 0.47, 3.5]}}, "fermi_level_below_the_valence_band_top_eV": {"300 K": [-0.11, -0.05, 0.02, 0.13], "600 K": [-0.29, -0.17, -0.05, 0.11], "900 K": [-0.5, -0.32, -0.14, 0.06]}, "conductivity_mass_in_electron_masses": {"300 K": [2.2, 2.2, 2.4, 3.8], "600 K": [3.4, 3.4, 3.5, 5.0], "900 K": [5.0, 5.0, 5.2, 6.7]}, "seebeck_mass_in_electron_masses": {"300 K": [1.9, 1.9, 2.0, 2.1], "600 K": [2.0, 2.0, 2.0, 1.8], "900 K": [1.9, 1.9, 1.9, 1.7]}, "highest_power_factor_over_relaxation_time_1e10_W_per_m_K2_s": {"300 K": 4.7, "600 K": 8.1, "900 K": 8.7}, "doping_at_that_power_factor_per_cm3": {"300 K": 2e+20, "600 K": 4e+20, "900 K": 5e+20}, "seebeck_coefficient_at_that_power_factor_microvolt_per_K": {"300 K": 146, "600 K": 178, "900 K": 190}, "gap_of_these_bands_eV": 2.03}, "ground_state": {"method": "r²SCAN", "program": "dft", "energy_above_hull_meV_per_atom": 4, "magnetic_order": "none"}, "notes_on_the_results": {"notes": ["Those differ slightly, which adds to the error of any difference between the runs, and can by itself fail a check.", "The bands have a gap of 2.03 eV, against a gap of 2.41 eV without spin–orbit coupling. r²SCAN puts empty f bands too low and filled ones too high, so these results would be unreliable if the narrow f bands of U lay near a band edge, which this calculation doesn't tell.", "Within 0.3 eV of their top, the valence bands have maxima at Γ (one valley) and at the zone-boundary point k = (0, 1, 0) (one valley, 0.28 eV lower). Here k is in the reciprocal axes of the conventional cell. Valleys with a barrier of under 15 meV between them count as one. Where two bands cross, the interpolation can make the crossing look like a valley.", "The sums count the calculated bands' states within 1.2 eV of the band edges, with BoltzTraP2's limit on the Fermi function's argument (fd._FD_XMAX) set to 60. For the second set, our script finds the mean squared velocity at each energy in bins of 0.005 meV, on up to eight randomly shifted k-meshes.", "BoltzTraP2 interpolated the bands from 171 k-points that symmetry leaves distinct, and misses further points near the edges by about 1 meV. The crystal's lattice planes lie up to 9.4 Å apart, so each k-point near a band edge was put on a line of 16 across the zone, at right angles to those planes. As a check, the sums were repeated with lines of half as many, and with a Fourier series that is smoother from one line to the next, each time with other random shifts. That changes the given tables of Seebeck coefficients and conductivities by 5% or less, with a coefficient's size taken as at least 86 μV/K and at most 500."]}, "run_times": {"this_property": ["r²SCAN+SOC single point with band energies, 2 runs (34 atoms, 32 k-points): 33 s (bands at 26 k-points) and 53 s (bands at 28 k-points) on 16 vCPUs (Intel Xeon).", "r²SCAN+SOC single point with band energies (34 atoms, 32 k-points, bands at 143 k-points): 22 min on 16 vCPUs (Intel Xeon).", "BoltzTraP2, band interpolation and Boltzmann transport, 3 runs (34 atoms, 23 bands): from 16 s (95 irreducible k-points) to 24 s (171 irreducible k-points) on 4 vCPUs (AMD EPYC), summing to 59 s.", "BoltzTraP2, band interpolation and search for valleys (34 atoms, 23 bands, 34 irreducible k-points): 2 s on 4 vCPUs (AMD EPYC).", "Together these used 6.4 vCPU-hours."]}}